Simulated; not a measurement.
{"formula": "Ba2ThCd2Sb4", "space_group": "C2/m", "property": "effective masses", "method": {"name": "r²SCAN+rVV10 without spin–orbit coupling or phonons, as the bare bands' conductivity masses, averaged over each edge's carriers at 300 K", "program": "The DFT code and BoltzTraP2 26.3.1", "known_error": "We have no test on the bands of thorium, whose masses depend strongly on the functional."}, "notes": ["A carrier's mass is the harmonic mean over directions.", "The distance to the next band is the least at one k-point, among the states within 0.1 eV of the edge.", "In reality an actinide's 5f bands are much changed by spin–orbit coupling and by correlation, which are left out, so the figures for any edge that is made of them are only a rough guide.", "Coordinates of k are in the reciprocal axes of the conventional cell."], "caution": "The crystal's structure or ground state is in some doubt; see the notes after the results.", "values": {"electron_mass_mₑ": 0.26, "electron_masses_by_direction_mₑ": {"at 4° from c": 0.18, "along b": 0.2, "at 4° from the normal to the bc plane": 1.2}, "electron_density_of_states_mass_mₑ": 0.34, "effective_density_of_conduction_states_at_300_K_per_cm3": 5e+18, "conduction_bottom_at": "Γ", "distance_to_the_next_conduction_band_eV": 0.7, "hole_mass_mₑ": 0.38, "hole_masses_by_direction_mₑ": {"at 5° from c": 0.21, "along b": 0.49, "at 5° from the normal to the bc plane": 0.85}, "hole_density_of_states_mass_mₑ": 0.66, "effective_density_of_valence_states_at_300_K_per_cm3": 1.3e+19, "valence_top_at": "near k = (0, 0.17, 0)", "distance_to_the_next_valence_band_eV": 0.31}, "structure": {"cell": {"a": 16.736, "b": 4.588, "c": 8.314, "beta": 110.35}, "sites": [["Ba", "4i", 0.1301, 0, 0.5754], ["Th", "2a", 0, 0, 0], ["Cd", "4i", 0.3235, 0, 0.0091], ["Sb", "4i", 0.2044, 0, 0.212], ["Sb", "4i", 0.4903, 0, 0.2574]], "relaxed_in": "r²SCAN+rVV10", "starting_structure": "a calculated one from the Alexandria database"}, "ground_state": {"method": "r²SCAN+rVV10", "program": "dft", "energy_above_hull_meV_per_atom": 0, "magnetic_order": "none"}, "notes_on_the_results": {"notes": ["The remaining notes are on the crystal's structure and ground state.", "In r²SCAN+rVV10, a gap as narrow as this crystal's is often half the real one, or less."]}, "run_times": {"this_property": ["r²SCAN+rVV10 single point with band energies, 6 runs (9 atoms, 80 k-points): from 8 s (bands at 58 k-points) to 27 s (bands at 258 k-points) on 16 vCPUs, summing to 2.0 min.", "r²SCAN+rVV10 single point with band energies (9 atoms, 80 k-points, bands at 1 k-point): 17 s on 4 vCPUs (Intel Xeon).", "BoltzTraP2, band interpolation and Boltzmann transport (9 atoms, 4 bands, 581 irreducible k-points): 22 s on 4 vCPUs (Intel Xeon).", "Together these used 35 vCPU-minutes."]}}